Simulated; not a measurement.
{"formula": "Zn3In2O6", "space_group": "P1", "property": "effective masses", "method": {"name": "r²SCAN without spin–orbit coupling or phonons, as the bare bands' conductivity masses, averaged over each edge's carriers at 300 K", "program": "The DFT code and BoltzTraP2 26.3.1"}, "notes": ["A carrier's mass is the harmonic mean over directions.", "The distance to the next band is the least at one k-point, among the states within 0.1 eV of the edge.", "Spin–orbit coupling on its heavy atoms can change the masses markedly.", "Coordinates of k are in the reciprocal axes of the conventional cell.", "The remaining notes are on the crystal's structure and ground state.", "The gap of an oxide of Zn, Cd, In or tetravalent Sn in r²SCAN is often half the real one."], "caution": "Some of these results are doubtful; see the notes after them.", "structure": {"cell": {"a": 5.815, "b": 6.728, "c": 14.292, "alpha": 83.14, "beta": 85.94, "gamma": 89.96}, "sites": [["Zn", "1a", 0, 0, 0], ["Zn", "1a", 0, 0.5074, 0.0097], ["Zn", "1a", 0.2405, 0.366, 0.5783], ["Zn", "1a", 0.2418, 0.8645, 0.5753], ["Zn", "1a", 0.2988, 0.4602, 0.1977], ["Zn", "1a", 0.3011, 0.9633, 0.193], ["Zn", "1a", 0.4368, 0.6508, 0.3995], ["Zn", "1a", 0.4968, 0.758, 0.0076], ["Zn", "1a", 0.7368, 0.6126, 0.5806], ["Zn", "1a", 0.7387, 0.1156, 0.5758], ["Zn", "1a", 0.8066, 0.2059, 0.191], ["Zn", "1a", 0.939, 0.4152, 0.403], ["In", "1a", 0.3698, 0.0584, 0.7871], ["In", "1a", 0.3663, 0.5636, 0.791], ["In", "1a", 0.4384, 0.1762, 0.3792], ["In", "1a", 0.4996, 0.2548, 0.0094], ["In", "1a", 0.797, 0.7023, 0.1963], ["In", "1a", 0.8677, 0.8093, 0.7921], ["In", "1a", 0.8731, 0.3114, 0.788], ["In", "1a", 0.9386, 0.9044, 0.3837], ["O", "1a", 0.0244, 0.0425, 0.8622], ["O", "1a", 0.022, 0.5398, 0.8671], ["O", "1a", 0.2131, 0.8288, 0.7144], ["O", "1a", 0.2191, 0.3304, 0.7166], ["O", "1a", 0.2601, 0.4367, 0.3605], ["O", "1a", 0.291, 0.9052, 0.3694], ["O", "1a", 0.3144, 0.9924, 0.0445], ["O", "1a", 0.3264, 0.5044, 0.041], ["O", "1a", 0.4113, 0.1281, 0.5343], ["O", "1a", 0.415, 0.6226, 0.5405], ["O", "1a", 0.4499, 0.7112, 0.1987], ["O", "1a", 0.4694, 0.205, 0.2143], ["O", "1a", 0.5206, 0.7943, 0.866], ["O", "1a", 0.5248, 0.29, 0.8626], ["O", "1a", 0.714, 0.5799, 0.7184], ["O", "1a", 0.7157, 0.0783, 0.7147], ["O", "1a", 0.7637, 0.6506, 0.3582], ["O", "1a", 0.7893, 0.181, 0.37], ["O", "1a", 0.8251, 0.751, 0.0414], ["O", "1a", 0.8387, 0.2378, 0.0424], ["O", "1a", 0.9129, 0.3756, 0.5431], ["O", "1a", 0.9108, 0.8715, 0.5357], ["O", "1a", 0.9681, 0.9569, 0.2243], ["O", "1a", 0.9742, 0.446, 0.1916]], "relaxed_in": "r²SCAN", "starting_structure": "a calculated one from the Materials Project"}, "values": {"electron_mass_mₑ": 0.21, "electron_masses_by_direction_mₑ": {"at 2° from the normal to the ab plane": 0.22, "across that direction": 0.2}, "electron_density_of_states_mass_mₑ": 0.2, "effective_density_of_conduction_states_at_300_K_per_cm3": 2.2e+18, "conduction_bottom_at": "Γ", "distance_to_the_next_conduction_band_eV": 1.35, "hole_mass_mₑ": 2.1, "hole_masses_by_direction_mₑ": {"at 21° from a": 1.5, "at 20° from [1−10]": 1.6, "normal to the ab plane": 12}, "hole_density_of_states_mass_mₑ": 3.9, "effective_density_of_valence_states_at_300_K_per_cm3": 1.9e+20, "valence_top_at": "zone-boundary point k = (0, 0, 0.5)", "distance_to_the_next_valence_band_eV": 0.0}, "ground_state": {"method": "r²SCAN", "program": "dft", "energy_above_hull_meV_per_atom": 42, "magnetic_order": "none"}, "notes_on_the_results": {"notes": ["The valence band comes within 0.02 eV of its top at Γ too.", "Two bands meet at the valence top, to within 5 meV.", "The gap of these bands, 1.22 eV, is well under HSE06's with spin–orbit coupling, 2.40, so a light band's mass is probably too light."], "on_the_method": {"known_error": "These bands' gap is far from HSE06's, which our tests don't cover, and a light band's mass can then be off by a factor of two or more."}}, "run_times": {"this_property": ["r²SCAN single point with band energies, 5 runs (44 atoms, 24 k-points): from 57 s (bands at 55 k-points) to 3.1 min (bands at 320 k-points) on 16 vCPUs (AMD EPYC), summing to 9.9 min.", "BoltzTraP2, band interpolation and Boltzmann transport (44 atoms, 9 bands, 439 irreducible k-points): 6 s on 4 vCPUs (AMD EPYC).", "Together these used 2.7 vCPU-hours."]}}